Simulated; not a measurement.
{"formula": "CaPd6Ga4", "space_group": "P-6m2", "property": "plasma frequency and Fermi velocity", "method": {"name": "r²SCAN", "program": "The DFT code and BoltzTraP2 26.3.1", "known_error": "In our tests on 28 metals, its plasma frequencies missed the measured ones by 13% in the median and were mostly too high, most of all in the magnets Fe and FeSn, at 1.7 and 2.6 times the measured."}, "notes": ["BoltzTraP2 interpolated the bands from 273 irreducible k-points. The sums over the Fermi surface are at 300 K, without spin–orbit coupling. The plasma frequency is Drude's, unscreened. All electrons are taken to have one mean free path λ, which isn't calculated. Correlations that make electrons heavier are left out."], "values": {"plasma_frequency_eV": 3.99, "rms_fermi_velocity_1e5_m_per_s": 5.83, "resistivity_times_mean_free_path_1e-16_ohm_m2": 19.3, "lowest_plasma_frequency_eV": 3.84, "highest_plasma_frequency_eV": 4.06, "resistivity_times_mean_free_path_along_best_axis_1e-16_ohm_m2": 19.2, "resistivity_times_mean_free_path_along_worst_axis_1e-16_ohm_m2": 19.3}, "structure": {"cell": {"a": 7.295, "c": 3.893}, "sites": [["Ca", "1a", 0, 0, 0], ["Pd", "3j", 0.5329, 0.4671, 0], ["Pd", "3k", 0.199, 0.801, 0.5], ["Ga", "1c", "1/3", "2/3", 0], ["Ga", "3k", 0.7999, 0.2001, 0.5]], "relaxed_in": "r²SCAN", "starting_structure": "a calculated one from the Alexandria database"}, "ground_state": {"method": "r²SCAN", "program": "dft", "energy_above_hull_meV_per_atom": 0, "magnetic_order": "none"}, "notes_on_the_results": {"notes": ["The plasma frequency is 4.06 eV in the ab plane and 3.84 along c, with a root mean square of 3.99. On their own k-mesh, these sums have 0.29 states per eV and atom at the Fermi level.", "The resistivity times λ is 19.3 × 10⁻¹⁶ Ω m² in the ab plane and 19.2 along c, with a harmonic mean of 19.3."]}, "run_times": {"this_property": ["r²SCAN single point with band energies (11 atoms, 360 k-points, bands at 56 k-points): 39 s on 4 vCPUs (AMD EPYC).", "r²SCAN single point with band energies, 4 runs (11 atoms, 360 k-points): from 16 s (bands at 108 k-points) to 39 s (bands at 320 k-points) on 16 vCPUs (AMD EPYC), summing to 2.0 min.", "BoltzTraP2, band interpolation and Boltzmann transport, 3 runs (11 atoms, 5 bands): from 6 s (56 irreducible k-points) to 7 s (273 irreducible k-points) on 4 vCPUs (Intel Xeon), summing to 20 s.", "Together these used 36 vCPU-minutes."]}}